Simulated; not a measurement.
{"formula": "CaCu2BS4", "space_group": "I-42m", "property": "relaxed structure and formation energy", "method": {"name": "r²SCAN", "program": "dft", "known_error": "On compounds other than oxides and halides in our tests, it missed measured formation enthalpies by 0.06 eV per atom and volumes by 1.6% on average. Its competing phases and elements may have used any of our builds. Put on one zero, their energies agreed within 0.13 meV per atom in nine of ten, but about one magnetic run in fifty ended in another state."}, "notes": ["A learned potential took the relaxation's first steps, and DFT finished it. No distortion of lower symmetry was looked for, except any that an order of spins or orbitals brings, so the crystal may be unstable against one.", "The hull is built from a list of measured and predicted phases of these elements, in the same method. Most of those were relaxed by a learned potential and then loosely by DFT, which in a few left the potential's cell as it was.", "In our tests the cohesive energies of 22 transition metals missed by 0.4 eV per atom on average, and a compound carries its elements' errors in proportion.", "The states at the Fermi level are averaged over about 0.1 eV.", "Our list of phases has no other structure of this formula, so none was compared."], "values": {"formation_energy_eV_per_atom": -0.891, "energy_above_hull_meV_per_atom": 36, "cohesive_energy_eV_per_atom": 4.38, "band_gap_eV": 0.0, "states_at_fermi_level_per_eV_per_atom": 0.48, "unenhanced_sommerfeld_coefficient_mJ_per_K2_per_mol_of_atoms": 1.13, "density_g_per_cm3": 3.82, "volume_Å3_per_atom": 16.66, "magnetic_order": "none", "dimensions_of_bonding": 3, "is_polar": false, "nearest_neighbours_Å": {"B–S": 1.92, "Cu–S": 2.32, "Ca–S": 2.88}, "neighbours": {"Ca": "8 S (4 at 2.88 and 4 at 3.04 Å) [CaS₈ triangular dodecahedron]", "Cu": "4 S at 2.32 Å [CuS₄, with angles of 96 and 142°]", "B": "4 S at 1.92 Å", "S": "1 B at 1.92 Å, 2 Cu at 2.32 Å and 2 Ca at 2.88 and 3.04 Å"}, "shortest_distances_of_other_pairs_Å": {"Ca–Cu": 3.53, "Cu–Cu": 3.68}, "lowest_mixture_of_other_formulas": [{"formula": "Cu3BS4", "space_group": "I-42m", "share_of_atoms": 0.5, "formation_energy_eV_per_atom": -0.401, "structure_is_from": "Alexandria"}, {"formula": "CaS", "space_group": "Fm-3m", "share_of_atoms": 0.25, "formation_energy_eV_per_atom": -2.461, "structure_is_from": "the Materials Project"}, {"formula": "CuBS2", "space_group": "I-42d", "share_of_atoms": 0.25, "formation_energy_eV_per_atom": -0.446, "structure_is_from": "the Materials Project"}], "energy_above_that_mixture_meV_per_atom": 36}, "structure": {"cell": {"a": 6.021, "c": 7.351}, "sites": [["Ca", "2a", 0, 0, 0], ["Cu", "4d", 0, 0.5, 0.25], ["B", "2b", 0, 0, 0.5], ["S", "8i", 0.1864, 0.1864, 0.3531]], "relaxed_in": "r²SCAN", "before_relaxation": {"source": "a calculated one from the Alexandria database", "space_group": "I-42m", "cell": {"a": 6.046, "c": 7.398}, "sites": [["Ca", "2a", 0, 0, 0], ["Cu", "4d", 0, 0.5, 0.25], ["B", "2b", 0, 0, 0.5], ["S", "8i", 0.1856, 0.1856, 0.3538]]}}, "notes_on_the_results": {"notes": ["Through its 8 S, Ca shares edges with 8 Cu and 2 B, and corners with 8 Ca and 4 B. Through its 4 S, Cu shares edges with 4 Ca, and corners with 4 Cu (Cu–S–Cu 133°) and 4 B. Through its 4 S, B shares edges with 2 Ca, and corners with 4 Ca and 8 Cu.", "The formation energy is relative to fcc Ca, fcc Cu, α-rhombohedral B and orthorhombic S₈.", "Weak moments appear on a coarse mesh of k-points, but not on the finest."]}, "run_times": {"relaxation_and_ground_state": ["The learned potential PET-MAD, first guess at the structure, which DFT may not use (8 atoms): 16 s on 4 vCPUs (AMD EPYC).", "r²SCAN single point, 10 runs: from 8 s (8 atoms, 4×4×4 k-mesh, spin-polarised) to 35 s (8 atoms, 9×9×9 k-mesh, spin-polarised) on 4 vCPUs (AMD EPYC), summing to 3.2 min.", "r²SCAN single point, 2 runs (16 atoms, 128 k-points, spin-polarised, light settings): 11 to 12 s each on 16 vCPUs (AMD EPYC).", "r²SCAN relaxation (8 atoms, 7×7×7 k-mesh, spin-polarised, 6 steps): 13 s on 16 vCPUs (AMD EPYC).", "r²SCAN single point with band energies (8 atoms, 7×7×7 k-mesh, bands at 150 k-points): 21 s on 4 vCPUs (AMD EPYC).", "Together these used 25 vCPU-minutes."]}}